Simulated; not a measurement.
{"formula": "Ga2Al4O8(O2)", "space_group": "Pnnm", "property": "quasiparticle band gap", "method": {"name": "G₀W₀ from r²SCAN, without phonons or spin–orbit coupling, but for the values that name the coupling", "program": "dft", "known_error": "In our tests on 25 oxides such as SnO₂, CaO and LaAlO₃, G₀W₀ from r²SCAN missed 12 measured band gaps by 0.4 eV on average, either way, and lay 0.3 above 13 edges of absorption."}, "notes": ["The quasiparticles' weights and the gaps between the same states are interpolated between the mesh's points, where other states can leak into them, and so are only rough.", "For the gap with spin–orbit coupling, each band edge is moved as the coupling moves it in r²SCAN.", "Excitons absorb light below this gap: by some tens of meV in a covalent semiconductor, by up to several tenths of an eV in an oxide, and by 1 to 4 eV where molecular ions or separate groups, such as NO₂⁻ or VO₄³⁻, hold them.", "The DFT code gives the quasiparticle levels, and our own scripts extrapolate them in plane waves and k-points and interpolate them onto a denser mesh of k-points.", "Coordinates of k are in the reciprocal axes of the conventional cell."], "caution": "Some of these results are doubtful; see the notes after them.", "structure": {"cell": {"a": 7.838, "b": 8.345, "c": 5.875}, "sites": [["Ga", "4g", 0.1984, 0.2794, 0], ["Al", "4e", 0, 0, 0.2493], ["Al", "4g", 0.2073, 0.7004, 0], ["O", "4g", 0.006, 0.5869, 0], ["O", "4g", 0.1019, 0.8844, 0], ["O", "4g", 0.3821, 0.4057, 0], ["O", "8h", 0.1757, 0.1609, 0.2556]], "relaxed_in": "r²SCAN", "starting_structure": "a calculated one from the Alexandria database"}, "values": {"band_gap_eV": 6.98, "gap_type": "indirect, but nearly direct", "valence_top_at": "Γ", "conduction_bottom_at": "near k = (0, 0.11, 0)", "least_direct_gap_eV": 6.99, "least_direct_gap_at": "near k = (0, 0.11, 0)", "numerical_error_eV": 0.11, "quasiparticle_weight_at_valence_top": 0.79, "quasiparticle_weight_at_conduction_bottom": 0.85, "gap_between_the_same_states_in_r²SCAN_eV": 4.43, "gap_between_the_same_states_with_bare_exchange_eV": 16.1, "band_gap_with_spin_orbit_eV": 6.98, "least_direct_gap_with_spin_orbit_eV": 6.99}, "ground_state": {"method": "r²SCAN", "program": "dft", "energy_above_hull_meV_per_atom": 111, "band_gap_eV": 4.29, "magnetic_order": "none"}, "notes_on_the_results": {"notes": ["At their nearest, the two edges' k-points lie 0.08 Å⁻¹ apart.", "In r²SCAN, G₀W₀'s two edge states come out about 0.1 eV farther apart than r²SCAN's own band edges, either because they are other states or because their levels are interpolated.", "On 16 k-points, with the screening and the empty bands cut off at 100 eV, G₀W₀'s gap is an unconverged 6.53 eV. Extrapolating the mesh, from 8 and 16 points, changes that by −0.01 eV. Extrapolating the basis, by runs with harder PAW files and cutoffs of up to 260 eV on a coarser mesh, and by a remainder that is fitted to higher cutoffs in small cells, changes it by +0.45 eV. An edge lies between the mesh's points, where the correction is interpolated. The numerical error is about ±0.11 eV, mostly from the basis.", "Spin–orbit coupling changes r²SCAN's gap by under 0.02 eV."]}, "run_times": {"this_property": ["G₀W₀@r²SCAN quasiparticle energies with their ground state, 3 runs (32 atoms): from 39 s (2 k-points, 971 bands, 100 eV screening cutoff) to 75 s (2 k-points, 1,085 bands, 105 eV screening cutoff) on 4 vCPUs (Intel Xeon), summing to 3.1 min.", "G₀W₀@r²SCAN quasiparticle energies with their ground state, 2 runs (32 atoms): 33 s (2 k-points, 1,995 bands, 165 eV screening cutoff) and 38 s (16 k-points, 971 bands, 100 eV screening cutoff) on 16 vCPUs (Intel Xeon).", "G₀W₀@r²SCAN quasiparticle energies with their ground state (32 atoms, 2 k-points, 3,804 bands, 260 eV screening cutoff): 1.7 min on 60 vCPUs (Intel Xeon).", "r²SCAN single point with band energies (32 atoms, 24 k-points, bands at 2 k-points): 14 s on 4 vCPUs (Intel Xeon).", "r²SCAN+SOC single point with band energies (32 atoms, 24 k-points, with a search for the band edges over many further k-points): 28 s on 16 vCPUs (Intel Xeon).", "Together these used 2.3 vCPU-hours."]}}